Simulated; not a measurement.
{"formula": "CeCm2O6", "space_group": "P-3m1", "property": "band gap", "method": {"name": "HSE06, without phonons or spin–orbit coupling", "program": "dft", "known_error": "We have no test on such magnets, and in our tests on four magnetic dioxides of actinides HSE06 missed the measured gap by 0.3 eV on average."}, "notes": ["The least direct gap is taken within one spin.", "HSE06 with spin–orbit coupling isn't set up here for magnets.", "The remaining notes are on the crystal's structure and ground state.", "Nearly all the compounds of Cm from which the hull is built are copies of like elements' compounds, so a missing competing phase is likelier than usual.", "r²SCAN leaves the 4f electron of trivalent Ce at the Fermi level, which can make an insulator a metal. A partly filled 4f shell has several states in r²SCAN, and a calculation can end in one that is up to 0.1 eV per atom above the lowest.", "Without a U, r²SCAN can turn an insulating oxide or halide with moments into a metal.", "r²SCAN can choose the wrong magnetic order in a metal."], "caution": "The crystal's structure or ground state is in some doubt; see the notes after the results.", "structure": {"cell": {"a": 3.829, "c": 9.418}, "sites": [["Ce", "1a", 0, 0, 0], ["Cm", "2d", "1/3", "2/3", 0.3333], ["O", "2c", 0, 0, 0.2523], ["O", "2d", "1/3", "2/3", 0.0837], ["O", "2d", "1/3", "2/3", 0.583]], "relaxed_in": "r²SCAN", "starting_structure": "a guess, made by putting other elements into another crystal's structure, with its cell estimated from like compounds, by learned potentials and a fit to DFT's volumes"}, "values": {"band_gap_eV": 0.14, "gap_type": "indirect", "valence_top_at": "Γ", "conduction_bottom_at": "A", "least_direct_gap_eV": 0.2, "least_direct_gap_at": "A", "band_gap_with_spin_orbit_eV": null}, "ground_state": {"method": "r²SCAN", "program": "dft", "energy_above_hull_meV_per_atom": 7, "band_gap_eV": 0.0, "band_gap_with_spin_orbit_eV": 0.0, "magnetic_order": "ferromagnetic", "kind_of_order_is_decided_in_this_method": false}, "notes_on_the_results": {"notes": ["Both edges belong to the majority spin.", "The remaining notes are on the crystal's structure and ground state.", "The magnetic order is undecided, since the lowest states are too close to rank with confidence."]}, "run_times": {"this_property": ["HSE06 single point with band energies, 5 runs (9 atoms, 144 k-points, spin-polarised): from 3.3 min (bands at 3 k-points) to 8.5 min (bands at 6 k-points) on 16 vCPUs, summing to 27 min.", "PBEsol+U single point, 2 runs (9 atoms, 36 k-points, spin-polarised): 10 to 12 s each on 4 vCPUs (Intel Xeon).", "PBEsol+U search for the lowest filling of the orbitals (9 atoms, 36 k-points, spin-polarised, light settings): 8 s on 4 vCPUs (Intel Xeon).", "Together these used 7.1 vCPU-hours."]}}